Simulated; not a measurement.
{"formula": "Hf3Fe2Zn", "space_group": "P4/mmm", "property": "orbital make-up of the electronic states", "method": {"name": "r²SCAN, with Löwdin's projections of the states", "program": "our DFT code", "known_error": "In our tests on 61 crystals, our DFT code and VASP agreed within 0.05 eV on a centre and 1 point on a share nine times in ten, but another choice of orbitals often changes a share by 10 to 60% of itself, and typically moves a centre by 0.1 eV, or by 0.3 for an early metal's d and 0.7 for a metal's p."}, "notes": ["Our DFT code projects the states on free atoms' orbitals, made orthogonal by Löwdin's method, and our own script averages over energy, so counts and shares are approximate.", "A shell's centre is the mean energy of the middle 80% of its filled states, over all its element's atoms, and its marks are the means around their 10% and 90% points. Its count includes its share of the bonds, so a formally empty shell has one too.", "In our tests against measurement (in arXiv:1505.05245 and arXiv:2007.11150), r²SCAN put the d states of Zn and Cd 1.6 to 3.2 eV too high.", "Energies are from the Fermi level, and states are counted down to −12 eV, or −17 for Hf 5d and Zn 3d. A shell may have gaps between its marks, so its centre is a mean and needn't be a level. Weight in a distant band can pull a mark far out, and the centre too.", "Densities of states are of both spins, and are converged to about 5%, except beside narrow peaks and in dips. Those at the Fermi level are averaged over about 0.1 eV, so beside a steep edge they take in its tail.", "The rest of the states lies in shells that aren't named, such as most elements' outer s, or in no orbital, as between the atoms. Most metals' empty p shells aren't projected on, so their neighbours' counts and shares take in part of that weight.", "These states are calculated without spin–orbit coupling, which would split Hf 5d.", "The remaining notes are on the crystal's structure and ground state.", "r²SCAN puts the magnetic metals Cr, Fe and Co too low in energy beside many of their compounds, so one that has been made can seem unstable, most of all where that element is among its competing phases.", "r²SCAN can give a metal moments that are too large, or that the real one lacks, and can choose the wrong order."], "caution": "The crystal's structure or ground state is in some doubt; see the notes after the results.", "values": {"filled_shells": {"Hf 5d": {"electrons_per_atom": 3.3, "centre_eV": -2.21, "lower_mark_eV": -4.5, "upper_mark_eV": -0.6}, "Fe 3d": {"electrons_per_atom": 6.9, "centre_eV": -1.69, "lower_mark_eV": -3.1, "upper_mark_eV": -0.6}, "Zn 3d": {"electrons_per_atom": 9.9, "centre_eV": -7.37, "lower_mark_eV": -7.5, "upper_mark_eV": -7.2}}, "states_at_the_fermi_level_per_eV_per_atom": 0.49, "mean_states_per_eV_per_atom_in_ranges_from_the_fermi_level": {"−1.5 to 0 eV": 1.19, "−0.3 to 0 eV": 0.55, "0 to 0.3 eV": 0.52, "0 to 1.5 eV": 0.58}, "shares_at_the_fermi_level_percent": {"Hf 5d": 55, "Fe 3d": 26, "Zn 3d": 1, "the rest": 19}, "states_at_the_fermi_level_per_eV_per_atom_of_its_element": {"Hf 5d": 0.54, "Fe 3d": 0.38, "Zn 3d": 0.019}}, "structure": {"cell": {"a": 3.205, "c": 9.581}, "sites": [["Hf", "1a", 0, 0, 0], ["Hf", "2g", 0, 0, 0.3198], ["Fe", "2h", 0.5, 0.5, 0.1658], ["Zn", "1d", 0.5, 0.5, 0.5]], "relaxed_in": "r²SCAN", "starting_structure": "a calculated one from the Alexandria database"}, "ground_state": {"method": "r²SCAN", "program": "our DFT code", "energy_above_hull_meV_per_atom": 54, "magnetic_order": "antiferromagnetic", "kind_of_order_is_decided_in_this_method": false}, "notes_on_the_results": {"notes": ["Within 1.5 eV of the Fermi level the density of states, per eV and atom and averaged over about 0.1 eV, is highest (1.91) at −1.40 eV. It stays above half of that from −2.38 to −0.48 eV, which reaches beyond those 1.5 eV. Within 1.5 eV of the Fermi level it is lowest (0.40) at +0.40 eV.", "The remaining notes are on the crystal's structure and ground state.", "The magnetic order is undecided, since the lowest states are too close to rank with confidence."]}, "run_times": {"this_property": ["Our DFT code, r²SCAN single point with density of states (12 atoms, 363 k-points, 1,600-point k-mesh for the density of states, spin-polarised): 50 s on 16 vCPUs (AMD EPYC)."]}}